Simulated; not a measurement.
{"series": "surface segregation, as the face changes (dopant: P; its sublattice: Si sites; crystal: 4H-SiC; cover: H)", "what_changes": "the face", "about": "These values are gathered from the members' own records, and the series may have further members that aren't given here. A pair of members is compared in the methods that have both. The methods disagree on it if two put it in opposite orders, each by more than any stated margin, and it's otherwise too close to tell if one is within that margin. Signs are counted likewise. A percentage is null where the mean size is within the margin. Agreement between methods doesn't show that they're right.", "quantities": [{"quantity": "the segregation energy from a deep layer to the lowest site in the outermost layer of the atoms that it replaces, with any cover left in place, in eV", "methods_and_checks": ["Plane-wave PAW DFT on slabs in the DFT code, with no zero-point terms. The structures were relaxed with r²SCAN+rVV10, and any other method is a single point on those. This sort of step missed our check against measurements. Against 6 measured segregation enthalpies on Si(001) and Ge(001), r²SCAN+rVV10 was off by 0.29 eV on average (53% of their mean size), and too low in 4. On the same structures the error was 0.30 eV (53%) in HSE06-D3(BJ), 0.26 eV (47%) in rev-vdW-DF2, 0.28 eV (51%) in RPBE. Of 9 differences over 0.3 eV between those cases, r²SCAN+rVV10 had the right sign in 8, and was off by 0.39 eV (72%) on average. The references are all one laboratory's, from growth that may not have reached equilibrium, and no compound was checked. RPBE has no dispersion term, so can put a state that dispersion binds, as it does a large adsorbed molecule, far too high. The methods' agreement is therefore also counted without it. "], "members": [{"member": "(000-1)", "note": "The program warned of one of its states in HSE06-D3(BJ), rev-vdW-DF2 and RPBE.", "r²SCAN+rVV10": 0.19, "HSE06-D3(BJ)": 0.16, "rev-vdW-DF2": 0.14, "RPBE": 0.14}, {"member": "(0001)", "note": "The program warned of one of its states in HSE06-D3(BJ).", "r²SCAN+rVV10": -0.24, "HSE06-D3(BJ)": -0.22, "rev-vdW-DF2": -0.2, "RPBE": -0.26}, {"member": "(11-20)", "note": "The program warned of one of its states in HSE06-D3(BJ).", "r²SCAN+rVV10": -0.18, "HSE06-D3(BJ)": -0.2, "rev-vdW-DF2": -0.05, "RPBE": -0.13}], "agreement": {"margin": 0.03, "all methods but RPBE": {"on_each_member's_sign": {"agree": 3, "disagree": 0}, "on_each_pair's_order": {"agree": 2, "disagree": 0, "too_close_to_tell": 1}}, "all methods": {"on_each_member's_sign": {"agree": 3, "disagree": 0}, "on_each_pair's_order": {"agree": 2, "disagree": 0, "too_close_to_tell": 1}}, "HSE06-D3(BJ) against r²SCAN+rVV10": {"on_each_member's_sign": {"agree": 3, "disagree": 0}, "on_each_pair's_order": {"agree": 2, "disagree": 0, "too_close_to_tell": 1}, "mean_difference": -0.01, "mean_absolute_difference_as_percent_of_the_mean_size": 11.5, "mean_absolute_difference_in_changes_between_members_as_percent_of_their_mean_size": 11.6}, "rev-vdW-DF2 against r²SCAN+rVV10": {"on_each_member's_sign": {"agree": 3, "disagree": 0}, "on_each_pair's_order": {"agree": 3, "disagree": 0}, "mean_difference": 0.04, "mean_absolute_difference_as_percent_of_the_mean_size": 36.1, "mean_absolute_difference_in_changes_between_members_as_percent_of_their_mean_size": 41.9}, "RPBE against r²SCAN+rVV10": {"on_each_member's_sign": {"agree": 3, "disagree": 0}, "on_each_pair's_order": {"agree": 3, "disagree": 0}, "mean_difference": -0.00667, "mean_absolute_difference_as_percent_of_the_mean_size": 19.7, "mean_absolute_difference_in_changes_between_members_as_percent_of_their_mean_size": 23.3}}}, {"quantity": "the segregation energy from a deep layer to the lowest site in the second outermost layer of the atoms that it replaces, with any cover left in place, in eV", "methods_and_checks": ["Plane-wave PAW DFT on slabs in the DFT code, with no zero-point terms. The structures were relaxed with r²SCAN+rVV10, and any other method is a single point on those. This sort of step missed our check against measurements. Against 6 measured segregation enthalpies on Si(001) and Ge(001), r²SCAN+rVV10 was off by 0.29 eV on average (53% of their mean size), and too low in 4. On the same structures the error was 0.30 eV (53%) in HSE06-D3(BJ), 0.26 eV (47%) in rev-vdW-DF2, 0.28 eV (51%) in RPBE. Of 9 differences over 0.3 eV between those cases, r²SCAN+rVV10 had the right sign in 8, and was off by 0.39 eV (72%) on average. The references are all one laboratory's, from growth that may not have reached equilibrium, and no compound was checked. RPBE has no dispersion term, so can put a state that dispersion binds, as it does a large adsorbed molecule, far too high. The methods' agreement is therefore also counted without it. "], "members": [{"member": "(000-1)", "note": "The program warned of one of its states in HSE06-D3(BJ).", "r²SCAN+rVV10": 0.03, "HSE06-D3(BJ)": 0.01, "rev-vdW-DF2": 0.02, "RPBE": 0.03}, {"member": "(0001)", "note": "The program warned of one of its states in HSE06-D3(BJ).", "r²SCAN+rVV10": -0.05, "HSE06-D3(BJ)": -0.02, "rev-vdW-DF2": -0.05, "RPBE": -0.06}, {"member": "(11-20)", "note": "The program warned of one of its states in HSE06-D3(BJ).", "r²SCAN+rVV10": -0.06, "HSE06-D3(BJ)": -0.07, "rev-vdW-DF2": 0.01, "RPBE": -0.04}], "agreement": {"margin": 0.03, "all methods but RPBE": {"on_each_member's_sign": {"agree": 0, "disagree": 0, "too_close_to_tell": 3}, "on_each_pair's_order": {"agree": 0, "disagree": 1, "too_close_to_tell": 2}}, "all methods": {"on_each_member's_sign": {"agree": 0, "disagree": 0, "too_close_to_tell": 3}, "on_each_pair's_order": {"agree": 0, "disagree": 1, "too_close_to_tell": 2}}, "HSE06-D3(BJ) against r²SCAN+rVV10": {"on_each_member's_sign": {"agree": 1, "disagree": 0, "too_close_to_tell": 2}, "on_each_pair's_order": {"agree": 1, "disagree": 0, "too_close_to_tell": 2}, "mean_difference": 0.0, "mean_absolute_difference_as_percent_of_the_mean_size": 42.9, "mean_absolute_difference_in_changes_between_members_as_percent_of_their_mean_size": 55.6}, "rev-vdW-DF2 against r²SCAN+rVV10": {"on_each_member's_sign": {"agree": 1, "disagree": 0, "too_close_to_tell": 2}, "on_each_pair's_order": {"agree": 1, "disagree": 0, "too_close_to_tell": 2}, "mean_difference": 0.02, "mean_absolute_difference_as_percent_of_the_mean_size": 57.1, "mean_absolute_difference_in_changes_between_members_as_percent_of_their_mean_size": 88.9}, "RPBE against r²SCAN+rVV10": {"on_each_member's_sign": {"agree": 2, "disagree": 0, "too_close_to_tell": 1}, "on_each_pair's_order": {"agree": 2, "disagree": 0, "too_close_to_tell": 1}, "mean_difference": 0.00333, "mean_absolute_difference_as_percent_of_the_mean_size": 21.4, "mean_absolute_difference_in_changes_between_members_as_percent_of_their_mean_size": 33.3}}}, {"quantity": "the segregation energy from a deep layer to a bare top site, whose covering atom goes to the gas as half a molecule, in eV", "methods_and_checks": ["Plane-wave PAW DFT on slabs in the DFT code, with no zero-point terms. The structures were relaxed with r²SCAN+rVV10, and any other method is a single point on those. This sort of step missed our check against measurements. Against 6 measured segregation enthalpies on Si(001) and Ge(001), r²SCAN+rVV10 was off by 0.29 eV on average (53% of their mean size), and too low in 4. On the same structures the error was 0.30 eV (53%) in HSE06-D3(BJ), 0.26 eV (47%) in rev-vdW-DF2, 0.28 eV (51%) in RPBE. Of 9 differences over 0.3 eV between those cases, r²SCAN+rVV10 had the right sign in 8, and was off by 0.39 eV (72%) on average. The references are all one laboratory's, from growth that may not have reached equilibrium, and no compound was checked. RPBE has no dispersion term, so can put a state that dispersion binds, as it does a large adsorbed molecule, far too high. The methods' agreement is therefore also counted without it. "], "members": [{"member": "(0001)", "note": "The program warned of one of its states in HSE06-D3(BJ).", "r²SCAN+rVV10": -1.23, "HSE06-D3(BJ)": -1.23, "rev-vdW-DF2": -1.2, "RPBE": -1.3}, {"member": "(11-20)", "note": "The program warned of one of its states in HSE06-D3(BJ).", "r²SCAN+rVV10": -1.63, "HSE06-D3(BJ)": -1.64, "rev-vdW-DF2": -1.56, "RPBE": -1.69}], "agreement": {"margin": 0.03, "all methods but RPBE": {"on_each_member's_sign": {"agree": 2, "disagree": 0}, "on_each_pair's_order": {"agree": 1, "disagree": 0}}, "all methods": {"on_each_member's_sign": {"agree": 2, "disagree": 0}, "on_each_pair's_order": {"agree": 1, "disagree": 0}}, "HSE06-D3(BJ) against r²SCAN+rVV10": {"on_each_member's_sign": {"agree": 2, "disagree": 0}, "on_each_pair's_order": {"agree": 1, "disagree": 0}, "mean_difference": -0.005, "mean_absolute_difference_as_percent_of_the_mean_size": 0.3, "mean_absolute_difference_in_changes_between_members_as_percent_of_their_mean_size": 2.5}, "rev-vdW-DF2 against r²SCAN+rVV10": {"on_each_member's_sign": {"agree": 2, "disagree": 0}, "on_each_pair's_order": {"agree": 1, "disagree": 0}, "mean_difference": 0.05, "mean_absolute_difference_as_percent_of_the_mean_size": 3.5, "mean_absolute_difference_in_changes_between_members_as_percent_of_their_mean_size": 10.0}, "RPBE against r²SCAN+rVV10": {"on_each_member's_sign": {"agree": 2, "disagree": 0}, "on_each_pair's_order": {"agree": 1, "disagree": 0}, "mean_difference": -0.065, "mean_absolute_difference_as_percent_of_the_mean_size": 4.5, "mean_absolute_difference_in_changes_between_members_as_percent_of_their_mean_size": 2.5}}}]}